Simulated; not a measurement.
{"formula": "KZn(BH4)Cl2", "space_group": "P2_1/m", "property": "lattice thermal conductivity", "of": {"temperature_K": 300}, "method": {"name": "harmonic phonons by finite displacements in r²SCAN", "program": "Our DFT code for the forces and phonopy 4.13 for the interpolation, with our own scripts for the force constants and sums", "known_error": "In our tests of r²SCAN, 11 of 136 crystals with a measured structure had an imaginary mode, and in 7 crystals whose lowest mode was at 20i to 73i cm⁻¹, VASP's lay within 9 cm⁻¹ of it."}, "notes": ["The remaining notes are on the crystal's structure and ground state.", "The gap in r²SCAN is typically 20 to 30% too narrow, by our tests."], "caution": "Some of these results are doubtful; see the notes after them.", "values": {"conductivity_W_per_m_K": null}, "structure": {"cell": {"a": 6.414, "b": 6.007, "c": 8.331, "beta": 103.99}, "sites": [["K", "2e", 0.0031, 0.25, 0.2756], ["Zn", "2e", 0.4917, 0.25, 0.6681], ["B", "2e", 0.7196, 0.25, 0.9087], ["H", "2e", 0.6386, 0.25, 0.0247], ["H", "2e", 0.9125, 0.25, 0.9356], ["H", "4f", 0.3414, 0.5761, 0.1722], ["Cl", "2e", 0.1441, 0.25, 0.6645], ["Cl", "2e", 0.5571, 0.25, 0.4162]], "relaxed_in": "r²SCAN", "starting_structure": "a calculated one from the Materials Project"}, "ground_state": {"method": "r²SCAN", "program": "our DFT code", "energy_above_hull_meV_per_atom": 25, "magnetic_order": "none"}, "notes_on_the_results": {"notes": ["No conductivity was calculated, since the Boltzmann equation needs every phonon to be real.", "There are imaginary modes at 4 of the 8 wavevectors that were calculated. The lowest calculated mode is 69i cm⁻¹ at Γ. It has 51% of its kinetic energy on Cl and 40% on Zn, and moves the atoms mostly along b. H moves furthest. So the crystal would distort at 0 K, unless zero-point motion prevents it. Heat can make such a structure stable, which harmonic phonons can't show."]}, "run_times": {"this_property": ["Our DFT code, r²SCAN single point, 35 runs (18 atoms, 48 k-points): 12 to 26 s each on 4 vCPUs (AMD EPYC), summing to 12 min.", "Our DFT code, r²SCAN single point, 107 runs (36 atoms, 24 k-points): 8 to 19 s each on 16 vCPUs (AMD EPYC), summing to 22 min.", "Our DFT code, r²SCAN DFPT permittivity and Born charges with their ground state (18 atoms, 36 k-points, further k-points of its own for the field's response): 12 s on 16 vCPUs (AMD EPYC).", "phonopy, phonon spectrum and thermal properties from given force constants (18 atoms): 5 s on 4 vCPUs (AMD EPYC).", "phonopy, phonon density of states from given force constants (18 atoms): 3 s on 4 vCPUs (AMD EPYC).", "Together these used 6.7 vCPU-hours."]}}